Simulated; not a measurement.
{"material": "amorphous Ga₂Zr₂O₇ on GaN", "family": "amorphous insulators on GaN and silicon carbide", "design": {"channel": "GaN", "host": "Zr", "guest": "Ga", "share": 0.5, "nitrogen": 0}, "what": "band alignment of amorphous Ga₂Zr₂O₇ on GaN(0001)", "method": "The line-up is the mean of 10 stacks in r²SCAN, and the insulator's edges are the median of 6 vibrating cells in dielectric-dependent PBE0. All were quenched with the learned potential PET-MAD. The channel's edges are HSE06's, with spin–orbit coupling. The code is our DFT code, but for the channel's lattice and spin–orbit shift and the permittivity, which are VASP's. The interfaces are abrupt, with no interlayer. A stack has a gap if r²SCAN gives it over 0.3 eV at its one k-point. The others are averaged in, and the barriers are unsound if they are the majority. The optical permittivity is from r²SCAN in VASP.", "check_against_measurements": {"summary": "Barriers for holes were compared with 18 photoemission values from three groups, mostly of simple oxides on GaN. A change of insulator within one group's values was 0.63 eV off, against 1.03 eV for predicting no change, but among the metal oxides alone it was hardly better than predicting no change. Barriers for electrons failed the same check (1.6 eV off, no better than no change), and oxynitrides, the interface's own dipole and the other properties are unchecked.", "properties": {"barrier for holes": {"bar": "missed, with an error in a change of 0.63 eV, where 0.5 was allowed and predicting no change gives 1.03", "least_change_taken_as_resolved": "0.65 eV"}}, "failed": {"barrier for electrons": "an error in a change of 1.63 eV, against a bar of 0.50 and 1.60 for predicting no change"}}, "known_limit": "Against 12 measured cases on GaN and SiC, ten of this method's conduction edges were within about 0.8 eV, as often high as low. MgO's was about 3 eV too low, and that of an oxide of Al and Ti 1.5 eV too high. So a change in the barrier for electrons between insulators was no better than predicting none.", "caveats": ["By our own rule, a cell is partly crystallised if its cations' strongest Bragg peak is over half a perfect crystal's. Glassy ones have 0.15 to 0.4 of it, and some lie between.", "The hybrid's gaps of these glasses can miss those of real films by about 2 eV either way. Silica's is 9.9 eV against a measured 8.9 (Afanas'ev and Stesmans, 2000), and MgO's barriers on GaN are 2.3 eV for holes and 0.1 for electrons, against a measured 1.2 and 2.8 (Supardan and colleagues, 2019)."], "against_photoemission": "This very pair wasn't compared. In the check's Ga₂O₃ on GaN, the insulator's conduction edge over the channel's valence edge is 0.38 eV below one group's measured value, and the barrier for holes is within 0.1 eV of one group's measured value. In the check's ZrO₂ on GaN, the insulator's conduction edge over the channel's valence edge is 0.32 eV below one group's measured value, and the barrier for holes is 0.75 eV above one group's measured value. This design may miss by another amount.", "percent_of_stacks_with_a_gap": 100.0, "channel_gap_ev": 3.154, "values": {"electron_barrier_ev": 1.36, "hole_barrier_ev": 1.136, "insulator_gap_ev": 5.649, "density_g_cm3": 4.96, "optical_permittivity": 3.834}, "standard_errors_of_sampling": {"electron_barrier_ev": 0.078, "hole_barrier_ev": 0.058, "insulator_gap_ev": 0.069, "density_g_cm3": 0.08, "optical_permittivity": 0.079}, "partly_crystallised_but_counted_with_the_rest": {"stacks": "0 of 10", "cells_of_the_glass": "0 of 6"}, "definitions": "The barrier for holes is the channel's valence edge less the insulator's, and that for electrons is the insulator's conduction edge less the channel's. By our own rule, the glass's valence edge passes over one filled level for every 20 anions, which in oxides usually puts it 0.2 to 0.7 eV under the highest, and with nitrogen can put it further. Its conduction edge passes over up to as many empty levels that are spread over fewer than ten atoms.", "run_times": ["r²SCAN and HSE06 on the channel's crystal in our DFT code (4 atoms): 11 s on 16 vCPUs (Intel Xeon).", "melt, quench and vibrations of the glass with PET-MAD, 6 runs (110 atoms): 1,661 to 1,994 s each on 4 vCPUs (AMD EPYC).", "r²SCAN relaxation of the glass in our DFT code, 6 runs (110 atoms): 145 to 671 s each on 16 vCPUs (AMD EPYC, Intel Xeon).", "levels of the glass in our DFT code, once with HSE06 and twice with dielectric-dependent PBE0, 6 runs (110 atoms): 253 to 833 s each on 16 vCPUs (AMD EPYC, Intel Xeon).", "melt and quench of the insulator on the channel with PET-MAD, 10 runs (287 atoms): 957 to 2,162 s each on 16 vCPUs (AMD EPYC).", "r²SCAN relaxation of the stack in our DFT code, 10 runs (377 atoms): 324 to 609 s each on 16 vCPUs (AMD EPYC, Intel Xeon)."]}